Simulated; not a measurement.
{"formula": "TiVMoO6", "space_group": "P4_2nm", "property": "lattice thermal conductivity", "of": {"temperature_K": 300}, "method": {"name": "harmonic phonons by finite displacements in r²SCAN+U", "program": "Our DFT code for the forces and phonopy 4.13 for the interpolation, with our own scripts for the force constants and sums", "known_error": "In our tests of r²SCAN, 11 of 136 crystals with a measured structure had an imaginary mode, and in 7 crystals whose lowest mode was at 20i to 73i cm⁻¹, VASP's lay within 9 cm⁻¹ of it."}, "notes": ["The remaining notes are on the crystal's structure and ground state.", "The gap in r²SCAN+U may be too narrow, but a U on Mo or W can also open a gap in a crystal that is really a metal.", "r²SCAN+U can choose the wrong magnetic order, or give one to a crystal that really has none."], "caution": "Some of these results are doubtful; see the notes after them.", "values": {"conductivity_W_per_m_K": null}, "structure": {"cell": {"a": 4.593, "c": 9.11}, "sites": [["Ti", "2a", 0, 0, 0], ["V", "2a", 0, 0, 0.3391], ["Mo", "2a", 0, 0, 0.6692], ["O", "4c", 0.1965, 0.1965, 0.8437], ["O", "4c", 0.2014, 0.2014, 0.5073], ["O", "4c", 0.2053, 0.2053, 0.1731]], "relaxed_in": "r²SCAN+U (U = 1.4 eV on Ti, 1 eV on V and 2.7 eV on Mo)", "starting_structure": "a calculated one from the Alexandria database"}, "ground_state": {"method": "r²SCAN+U", "program": "our DFT code", "energy_above_hull_meV_per_atom": 29, "magnetic_order": "antiferromagnetic"}, "notes_on_the_results": {"notes": ["No conductivity was calculated, since the Boltzmann equation needs every phonon to be real.", "There are imaginary modes at 4 of the 6 wavevectors that were calculated. The lowest calculated mode is 247i cm⁻¹ at Z. It has 67% of its kinetic energy on O, 23% on Mo and 10% on Ti, and moves the atoms mostly perpendicular to c. O moves furthest. So the crystal would distort at 0 K, unless zero-point motion prevents it. Heat can make such a structure stable, which harmonic phonons can't show."]}, "run_times": {"this_property": ["Our DFT code, r²SCAN+U single point, 75 runs (spin-polarised): from 49 s (18 atoms, 512 k-points) to 7.7 min (36 atoms, 256 k-points) on 16 vCPUs, summing to 6.1 h.", "Our DFT code, PBEsol+U single point, 5 runs (18 atoms, spin-polarised): from 34 s (32 k-points, light settings) to 1.9 min (192 k-points) on 4 vCPUs (Intel Xeon), summing to 5.4 min.", "Our DFT code, PBEsol+U single point (18 atoms, 256 k-points, spin-polarised): 18 s on 16 vCPUs (AMD EPYC).", "Our DFT code, PBEsol+U search for the lowest filling of the orbitals, 2 runs (18 atoms, 18 k-points, spin-polarised, light settings): 29 to 62 s each on 4 vCPUs.", "Our DFT code, PBEsol+U relaxation (18 atoms, 100 k-points, spin-polarised, 7 steps): 21 s on 16 vCPUs (AMD EPYC).", "Our DFT code, PBEsol+U single point with band energies, 2 runs (18 atoms, 192 k-points, spin-polarised): 14 s (bands at 18 k-points) and 25 s (bands at 114 k-points) on 16 vCPUs (AMD EPYC).", "Our DFT code, PBEsol+U DFPT permittivity and Born charges with their ground state (18 atoms, 192 k-points, further k-points of its own for the field's response, spin-polarised): 3.6 min on 16 vCPUs (AMD EPYC).", "phonopy, phonon spectrum and thermal properties from given force constants (18 atoms): 3 s on 4 vCPUs (AMD EPYC).", "phonopy, phonon density of states from given force constants (18 atoms): 2 s on 4 vCPUs (AMD EPYC).", "Together these used 100 vCPU-hours."]}}